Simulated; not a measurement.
{"formula": "C2H12N6O8S2Zn", "space_group": "I-42d", "property": "spin–orbit splittings at the band edges", "method": {"name": "r²SCAN with spin–orbit coupling", "program": "dft", "known_error": "In our tests on 11 semiconductors with no atom heavier than tellurium, r²SCAN's split-off energies were typically 5% under the measured ones (in Carrier and Wei, arXiv:cond-mat/0403409), while its gaps are usually too narrow, and its spin splittings have had only one test against measurement (Sakano et al., arXiv:1205.3005)."}, "notes": ["The bands, and so the gap, were made self-consistent with spin–orbit coupling, with no atom moved.", "Coordinates of k are in the reciprocal axes of the conventional cell.", "The remaining notes are on the crystal's structure and ground state.", "The gap in r²SCAN+rVV10 is typically 20 to 30% too narrow, by our tests."], "values": {"r²SCAN_gap_without_the_coupling_eV": 5.45, "r²SCAN_gap_with_the_coupling_eV": 5.45, "valence_top_at": "near k = (0.15, 0.12, 0.06)", "conduction_bottom_at": "Γ", "valence_spin_splitting_meV": 0, "conduction_spin_splitting_meV": 0, "conduction_spin_splitting_coefficient_α_eV_Å": "under 0.05"}, "structure": {"cell": {"a": 9.433, "c": 14.039}, "sites": [["Zn", "4a", 0, 0, 0], ["C", "8d", 0.4871, 0.25, 0.125], ["O", "16e", 0.076, 0.6671, 0.1883], ["O", "16e", 0.1101, 0.1525, 0.1808], ["N", "8d", 0.628, 0.25, 0.125], ["N", "16e", 0.0829, 0.1781, 0.6916], ["H", "16e", 0.0285, 0.1356, 0.7467], ["H", "16e", 0.1897, 0.1802, 0.6937], ["H", "16e", 0.1821, 0.696, 0.5748], ["S", "8d", 0.0226, 0.25, 0.125]], "relaxed_in": "r²SCAN+rVV10", "starting_structure": "a calculated one from the Materials Project"}, "ground_state": {"method": "r²SCAN+rVV10", "program": "dft", "energy_above_hull_meV_per_atom": 42, "magnetic_order": "none"}, "notes_on_the_results": {"notes": ["Without the coupling, neither edge is a threefold level that lies clear of the other bands, so no split-off energy is given.", "Spins at the valence edge: the band's two branches lie within 1 meV of each other. The edge lies 0.134 Å⁻¹ from Γ, where time reversal makes them meet, and 8.7 meV higher than the band there. That is more than the splitting, so the edge has been moved by something else, and no linear coefficient describes it.", "Spins at the conduction edge: the band's two branches lie within 1 meV of each other. Near Γ they have no splitting that is linear in k, or one with a coefficient under 0.05 eV Å."]}, "run_times": {"this_property": ["r²SCAN single point (62 atoms, 16 k-points): 25 s on 4 vCPUs (AMD EPYC).", "r²SCAN single point (62 atoms, 75 k-points): 18 s on 16 vCPUs (AMD EPYC).", "r²SCAN single point with band energies, 2 runs (62 atoms, 16 k-points): 16 s (bands at 14 k-points) and 31 s (bands at 37 k-points) on 16 vCPUs (AMD EPYC).", "r²SCAN+SOC single point with band energies (62 atoms, 16 k-points, with a search for the band edges over many further k-points): 2.2 min on 16 vCPUs (AMD EPYC).", "Together these used 54 vCPU-minutes."]}}